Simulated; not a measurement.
{"material": "amorphous Hf₈₃Y₁₂Si₅ oxide", "family": "amorphous high-κ oxides", "design": {"base": "Hf", "second": "Y", "second_percent": 12, "third": "Si", "third_percent": 5, "fourth": null, "fourth_percent": 0, "nitrogen": 0}, "nominal_atomic_percent": {"Hf": 28.23, "O": 65.99, "Si": 1.7, "Y": 4.08}, "method": "One cell of this glass, which learned potentials quenched from the melt and DFT then relaxed. One cell's values scatter about the glass's. Springs kept the hot anions from pairing. So fast a quench leaves more disorder than a real glass has, and the composition may really crystallise or unmix. VASP then calculated the cells in r²SCAN+rVV10 at one k-point, without spin. A cell counts as relaxed if no force is over 0.15 eV/Å. A learned potential proposes how the ions follow a strain or a field, and directions in which it slides are pinned. That can leave one cell's modulus a fifth too high. The moduli are Voigt's averages, an upper bound. Neighbours are counted within 1.32 times the cation's usual distance to its three nearest anions, and their means are over the cations. The mean bond length averages each kind of bond's median. The formation energy is from the elements' crystals and molecules, whose runs had their own cutoff and k-meshes, with no correction. The electrons' responses are plain r²SCAN's. The spectrum is of independent electrons on a finer mesh, with the empty bands raised by HSE06's shift. Tauc's line is fitted where α is 30,000 to 200,000 per cm, and no gap is given where it ends well below the cells' lowest transitions. The index is at 633 nm, from ε∞ in a finite field, with that spectrum's dispersion.", "check_against_measurements": {"summary": "Against measurements on dense films and bulk glasses of oxides and oxynitrides, this method's mean error, and its root-mean-square error in a change, were: density 1% low and 5% (45 cases); Young's modulus 18% low and 21% (29 cases); index 1% high and 3% (34 cases); dielectric constant κ 3% low and 37% (76 cases); Tauc gap 13% low and 23% (31 cases, and 1 with no value). Over amorphous materials of all sorts, they were 1% high and 2% for 50 bond lengths, and 1% high and 13% for 53 coordination numbers. No formation energy or thermal conductivity was compared.", "properties": {"density": {"bar": "met", "least_change_taken_as_resolved": "12%"}, "Young's modulus": {"bar": "missed, with an error in a change of 21% (23% among films), against a bar of 11% and 64% for predicting no change", "least_change_taken_as_resolved": "26%"}, "refractive index": {"bar": "missed, with an error in a change of 4.1% among films, against a bar of 3.5% and 19% for predicting no change", "least_change_taken_as_resolved": "7%"}, "dielectric constant κ": {"bar": "missed, with an error in a change of 37% (45% among films), against a bar of 15% and 90% for predicting no change", "least_change_taken_as_resolved": "57%"}, "Tauc gap": {"bar": "missed, with an error in a change of 23%, against a bar of 9% and 39% for predicting no change", "least_change_taken_as_resolved": "26%"}, "mean bond length": {"bar": "missed, with an error in a change of 2.7% among films, against a bar of 2% and 22% for predicting no change", "least_change_taken_as_resolved": "4%"}, "mean coordination number": {"bar": "missed, with an error in a change of 13% (15% among films), against a bar of 10% and 69% for predicting no change", "least_change_taken_as_resolved": "17%"}}}, "atoms_in_the_cell": {"Hf": 28, "O": 66, "Si": 2, "Y": 4}, "density_g_per_cm3": 8.503, "youngs_modulus_gpa": 135.287, "mean_coordination": 6.324, "mean_bond_length_angstrom": 2.111, "formation_energy_ev_per_atom": -3.704, "static_dielectric_constant": 17.228, "refractive_index": 2.038, "tauc_gap_ev": 5.592, "bulk_modulus_gpa": 139.26, "shear_modulus_gpa": 50.552, "electronic_dielectric_constant": 4.039, "hse06_gap_between_levels_at_gamma_ev": 5.447, "failures": [], "structure_from_the_learned_potential": {"cubic_cell_side_angstrom": 10.827, "positions_angstrom": {"Hf": [[8.751, 9.266, 9.962], [0.443, 3.889, 10.778], [0.46, 4.053, 7.633], [8.024, 3.549, 10.58], [7.23, 7.808, 4.976], [3.726, 3.721, 8.663], [8.601, 6.317, 1.76], [0.433, 7.083, 10.082], [0.408, 7.696, 3.176], [2.173, 1.043, 8.52], [1.732, 9.944, 0.032], [4.373, 10.683, 5.83], [2.425, 1.952, 2.57], [1.817, 5.03, 5.093], [6.947, 6.946, 9.409], [9.342, 4.584, 5.027], [9.109, 1.814, 8.006], [1.527, 1.691, 5.54], [3.555, 6.201, 10.706], [4.451, 3.128, 5.241], [5.324, 4.024, 1.61], [5.064, 1.028, 0.309], [6.636, 9.451, 1.815], [3.554, 9.93, 2.739], [9.931, 7.428, 6.847], [4.343, 6.295, 6.762], [2.018, 8.602, 6.678], [7.272, 10.238, 7.084]], "O": [[5.342, 10.693, 7.622], [0.49, 1.835, 7.378], [7.108, 4.938, 1.353], [5.489, 3.233, 3.457], [1.981, 0.18, 1.837], [3.327, 1.869, 6.64], [5.341, 0.207, 2.253], [3.859, 2.449, 1.353], [6.242, 9.592, 5.427], [5.159, 7.354, 10.218], [7.732, 7.679, 0.367], [2.359, 4.247, 6.951], [2.033, 10.65, 6.382], [5.503, 6.962, 5.117], [8.537, 8.813, 6.285], [8.191, 1.079, 6.313], [9.321, 3.7, 7.109], [3.976, 1.696, 9.402], [0.066, 5.666, 6.266], [8.822, 10.731, 8.606], [4.191, 5.679, 1.794], [0.542, 1.381, 3.806], [4.575, 4.341, 10.404], [7.688, 5.097, 9.447], [9.582, 6.029, 3.548], [7.438, 2.59, 8.764], [6.999, 8.855, 8.678], [2.491, 9.948, 8.831], [2.564, 3.15, 4.304], [7.494, 3.825, 5.235], [1.61, 6.048, 3.431], [1.627, 5.474, 0.224], [0.352, 8.189, 5.348], [10.356, 9.518, 2.983], [3.954, 8.288, 7.304], [10.822, 5.263, 9.152], [0.352, 3.492, 5.347], [3.936, 5.091, 4.952], [9.816, 2.749, 9.786], [2.572, 6.86, 5.798], [2.287, 7.86, 10.445], [5.569, 1.414, 5.362], [7.873, 10.662, 3.215], [3.762, 10.194, 0.304], [5.022, 4.008, 7.071], [6.326, 10.301, 10.751], [0.728, 3.008, 1.879], [9.543, 4.595, 0.774], [9.248, 3.079, 3.499], [8.622, 9.905, 1.018], [6.168, 6.377, 7.656], [9.196, 7.497, 8.914], [4.968, 8.466, 2.347], [3.6, 9.175, 4.643], [3.485, 5.78, 8.656], [8.374, 6.257, 5.994], [1.772, 3.256, 9.207], [9.709, 1.147, 1.865], [7.59, 7.814, 3.006], [1.145, 0.869, 10.162], [6.508, 2.474, 0.643], [2.155, 8.426, 2.475], [10.42, 7.146, 1.255], [3.258, 0.807, 4.068], [0.787, 7.793, 8.017], [10.743, 9.114, 10.329]], "Si": [[10.414, 2.238, 2.806], [9.268, 10.483, 2.371]], "Y": [[7.298, 1.859, 4.202], [4.65, 9.271, 9.218], [3.798, 6.978, 3.583], [7.189, 4.419, 7.344]]}}, "structure_relaxed_by_dft": {"cubic_cell_side_angstrom": 10.808, "positions_angstrom": {"Hf": [[8.729, 9.254, 9.952], [0.448, 3.868, 10.759], [0.456, 4.052, 7.622], [8.019, 3.543, 10.554], [7.216, 7.786, 4.975], [3.716, 3.707, 8.639], [8.594, 6.303, 1.753], [0.443, 7.076, 10.046], [0.4, 7.675, 3.148], [2.171, 1.043, 8.51], [1.727, 9.926, 0.042], [4.377, 10.632, 5.826], [2.432, 1.967, 2.575], [1.806, 5.021, 5.075], [6.933, 6.934, 9.394], [9.319, 4.562, 5.024], [9.101, 1.806, 7.973], [1.515, 1.665, 5.528], [3.55, 6.186, 10.694], [4.441, 3.121, 5.24], [5.319, 4.012, 1.594], [5.066, 1.023, 0.309], [6.631, 9.422, 1.814], [3.55, 9.914, 2.729], [9.907, 7.412, 6.839], [4.322, 6.275, 6.75], [2.01, 8.585, 6.646], [7.26, 10.22, 7.084]], "O": [[5.33, 10.679, 7.621], [0.466, 1.819, 7.365], [7.105, 4.927, 1.34], [5.467, 3.219, 3.445], [1.996, 0.202, 1.838], [3.286, 1.923, 6.665], [5.341, 0.208, 2.259], [3.859, 2.442, 1.343], [6.214, 9.565, 5.425], [5.153, 7.341, 10.217], [7.722, 7.669, 0.369], [2.353, 4.3, 6.947], [2.067, 10.636, 6.395], [5.491, 6.94, 5.11], [8.518, 8.798, 6.275], [8.169, 1.08, 6.294], [9.296, 3.7, 7.078], [3.974, 1.69, 9.393], [0.056, 5.655, 6.243], [8.798, 10.72, 8.593], [4.18, 5.657, 1.794], [0.539, 1.377, 3.794], [4.583, 4.328, 10.38], [7.688, 5.093, 9.425], [9.572, 6.025, 3.542], [7.429, 2.587, 8.75], [6.984, 8.839, 8.661], [2.483, 9.936, 8.846], [2.554, 3.139, 4.311], [7.459, 3.813, 5.219], [1.606, 6.045, 3.415], [1.627, 5.458, 0.206], [0.345, 8.188, 5.346], [10.36, 9.519, 2.99], [3.945, 8.28, 7.284], [10.8, 5.261, 9.131], [0.352, 3.476, 5.35], [3.92, 5.078, 4.933], [9.817, 2.761, 9.734], [2.571, 6.85, 5.77], [2.294, 7.85, 10.422], [5.544, 1.401, 5.366], [7.865, 10.638, 3.222], [3.764, 10.169, 0.33], [5.007, 4.015, 7.053], [6.333, 10.277, 10.729], [0.739, 3.01, 1.877], [9.542, 4.587, 0.769], [9.235, 3.085, 3.492], [8.619, 9.878, 1.028], [6.149, 6.37, 7.646], [9.176, 7.483, 8.895], [4.967, 8.447, 2.351], [3.572, 9.141, 4.631], [3.487, 5.768, 8.653], [8.352, 6.244, 5.978], [1.77, 3.244, 9.176], [9.69, 1.153, 1.849], [7.589, 7.798, 3.004], [1.138, 0.882, 10.163], [6.512, 2.459, 0.646], [2.143, 8.418, 2.439], [10.407, 7.141, 1.25], [3.246, 0.804, 4.082], [0.786, 7.778, 7.999], [10.724, 9.101, 10.309]], "Si": [[10.398, 2.241, 2.794], [9.259, 10.469, 2.374]], "Y": [[7.257, 1.847, 4.183], [4.637, 9.249, 9.213], [3.795, 6.965, 3.577], [7.17, 4.409, 7.331]]}}, "run_times": ["melt and quench on the learned potential PET-MAD-S 1.6 (with VASP's single points, to correct its pressure), 6 runs (100 atoms): 3,410 to 7,679 s each on 4 vCPUs (AMD EPYC, Intel Xeon).", "r²SCAN+rVV10 relaxation in VASP, 6 runs (100 atoms): 281 to 565 s each on 16 vCPUs (AMD EPYC, Intel Xeon).", "r²SCAN response to a field in VASP, 4 runs (100 atoms): 904 to 2,010 s each on 16 vCPUs (AMD EPYC, Intel Xeon).", "r²SCAN+rVV10 force constants in VASP, 4 runs (100 atoms): 610 to 1,058 s each on 16 vCPUs (AMD EPYC).", "r²SCAN+rVV10 elastic constants in VASP, 5 runs (100 atoms): 886 to 1,366 s each on 16 vCPUs (AMD EPYC).", "HSE06 levels in VASP, 4 runs (100 atoms): 315 to 647 s each on 16 vCPUs (AMD EPYC).", "r²SCAN optical spectrum in VASP, 4 runs (100 atoms): 577 to 951 s each on 16 vCPUs (AMD EPYC, Intel Xeon).", "r²SCAN+rVV10 elastic constants in VASP, with no result: 1,211 s on 16 vCPUs (AMD EPYC)."]}